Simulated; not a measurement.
{"material": "amorphous Ge₆₈Ti₁₅Zr₁₂Ta₅ oxide", "family": "optical oxide films and glasses", "design": {"base": "Ge", "second": "Zr", "second_percent": 12, "third": "Ti", "third_percent": 15, "fourth": "Ta", "fourth_percent": 5}, "nominal_atomic_percent": {"Ge": 22.48, "O": 66.94, "Ta": 1.65, "Ti": 4.96, "Zr": 3.97}, "method": "The learned potential PET-MAD-S 1.6 cooled 6 melts of about 101 atoms (starting temperature 3300 to 3500 K) at 73 to 77 K/ps, with its pressure corrected to DFT's, to 45% of their starting temperature, and then to 300 K in a few ps. r²SCAN+rVV10 then relaxed each glass's atoms and volume at 0 K. Springs kept the hot anions from pairing. So fast a quench leaves more disorder than a real glass has, and the composition may really crystallise or unmix. VASP then calculated the cells in r²SCAN+rVV10 at one k-point, without spin. A cell counts as relaxed if no force is over 0.15 eV/Å. A learned potential proposes how the ions follow a strain or a field, and directions in which it slides are pinned. That can leave one cell's modulus a fifth too high. The moduli are Voigt's averages, an upper bound. Neighbours are counted within 1.32 times the cation's usual distance to its three nearest anions, and their means are over the cations. The mean bond length averages each kind of bond's median. The formation energy is from the elements' crystals and molecules, whose runs had their own cutoff and k-meshes, with no correction. The electrons' responses are plain r²SCAN's. The spectrum is of independent electrons on a finer mesh, with the empty bands raised by HSE06's shift. Tauc's line is fitted where α is 30,000 to 200,000 per cm, and no gap is given where it ends well below the cells' lowest transitions. The index is at 633 nm, from ε∞ in a finite field, with that spectrum's dispersion.", "check_against_measurements": {"summary": "Against measurements on dense films and bulk glasses of oxides and oxynitrides, this method's mean error, and its root-mean-square error in a change, were: density 1% low and 5% (45 cases); Young's modulus 18% low and 21% (29 cases); index 1% high and 3% (34 cases); dielectric constant κ 3% low and 37% (76 cases); Tauc gap 13% low and 23% (31 cases, and 1 with no value). Over amorphous materials of all sorts, they were 1% high and 2% for 50 bond lengths, and 1% high and 13% for 53 coordination numbers. No formation energy or thermal conductivity was compared.", "properties": {"density": {"bar": "met", "least_change_taken_as_resolved": "12%"}, "Young's modulus": {"bar": "missed, with an error in a change of 21% (23% among films), against a bar of 11% and 64% for predicting no change", "least_change_taken_as_resolved": "26%"}, "refractive index": {"bar": "missed, with an error in a change of 4.1% among films, against a bar of 3.5% and 19% for predicting no change", "least_change_taken_as_resolved": "7%"}, "dielectric constant κ": {"bar": "missed, with an error in a change of 37% (45% among films), against a bar of 15% and 90% for predicting no change", "least_change_taken_as_resolved": "57%"}, "Tauc gap": {"bar": "missed, with an error in a change of 23%, against a bar of 9% and 39% for predicting no change", "least_change_taken_as_resolved": "26%"}, "mean bond length": {"bar": "missed, with an error in a change of 2.7% among films, against a bar of 2% and 22% for predicting no change", "least_change_taken_as_resolved": "4%"}, "mean coordination number": {"bar": "missed, with an error in a change of 13% (15% among films), against a bar of 10% and 69% for predicting no change", "least_change_taken_as_resolved": "17%"}}}, "density_g_per_cm3": {"mean": 4.104, "standard_error": 0.086, "cells": 6}, "youngs_modulus_gpa": {"mean": 56.703, "standard_error": 5.51, "cells": 6}, "refractive_index": {"mean": 1.79, "standard_error": 0.021, "cells": 4}, "static_dielectric_constant": {"mean": 8.328, "standard_error": 0.465, "cells": 4}, "tauc_gap_ev": {"mean": 4.888, "standard_error": 0.086, "cells": 4}, "mean_coordination": {"mean": 4.502, "standard_error": 0.046, "cells": 6}, "mean_bond_length_angstrom": {"mean": 1.837, "standard_error": 0.005, "cells": 6}, "formation_energy_ev_per_atom": {"mean": -2.231, "standard_error": 0.009, "cells": 6}, "reuss_lower_bound_on_youngs_modulus_gpa": 45.76, "neighbours": {"Ge": {"O": {"number": 4.117, "median_distance_angstrom": 1.756}}, "O": {"Ge": {"number": 1.386, "median_distance_angstrom": 1.756}, "Ta": {"number": 0.125, "median_distance_angstrom": 1.919}, "Ti": {"number": 0.351, "median_distance_angstrom": 1.846}, "Zr": {"number": 0.361, "median_distance_angstrom": 2.112}}, "Ta": {"O": {"number": 5.1, "median_distance_angstrom": 1.919}}, "Ti": {"O": {"number": 4.767, "median_distance_angstrom": 1.846}}, "Zr": {"O": {"number": 6.125, "median_distance_angstrom": 2.112}}}, "spectrum": {"note": "Near and below the gap it includes the defect states that so fast a quench leaves.", "photon_energy_ev": [3.9, 4.4, 4.9, 5.4, 5.9, 6.4, 6.9, 7.4, 7.9], "epsilon_2": [0.0, 0.0, 0.025, 0.291, 1.038, 1.847, 2.381, 2.877, 3.163]}, "notes_on_the_results": {"remarks": ["HSE06's highest filled and lowest empty levels at Γ, which may be a defect's, lie 4.77, 5.04, 4.61, 4.74 eV apart in the cells. It puts the six levels on each side of the gap 1.28 eV further apart, on average, than r²SCAN does.", "Tauc's line is fitted to the cells' mean r²SCAN spectrum of independent electrons, raised by that much, where α is 30,000 to 200,000 cm⁻¹. α first reaches 10,000 cm⁻¹ at 5.15 eV and 100,000 cm⁻¹ at 5.75 eV.", "The cells' own indices are 1.782, 1.755, 1.848, 1.773, and those cells' mean density is 4.041 g/cm³."]}, "run_times": ["melt and quench on the learned potential PET-MAD-S 1.6 (with VASP's single points, to correct its pressure), 6 runs (99 to 103 atoms): 6,114 to 13,229 s each on 4 vCPUs (AMD EPYC).", "r²SCAN+rVV10 relaxation in VASP, 6 runs (99 to 103 atoms): 1,186 to 2,843 s each on 16 vCPUs (AMD EPYC, Intel Xeon).", "r²SCAN response to a field in VASP, 4 runs (100 to 103 atoms): 2,742 to 3,457 s each on 16 vCPUs (AMD EPYC, Intel Xeon).", "r²SCAN response to a field in VASP (again, by damped steps, as the Born charges had missed their sum rule), 4 runs (100 to 103 atoms): 4,131 to 6,083 s each on 16 vCPUs (AMD EPYC).", "r²SCAN+rVV10 force constants in VASP, 4 runs (100 to 103 atoms): 1,392 to 3,036 s each on 16 vCPUs (AMD EPYC).", "r²SCAN+rVV10 elastic constants in VASP, 6 runs (99 to 103 atoms): 2,079 to 5,967 s each on 16 vCPUs (AMD EPYC, Intel Xeon).", "HSE06 levels in VASP, 4 runs (100 to 103 atoms): 344 to 535 s each on 16 vCPUs (AMD EPYC, Intel Xeon).", "r²SCAN optical spectrum in VASP, 4 runs (100 to 103 atoms): 989 to 1,401 s each on 16 vCPUs (AMD EPYC, Intel Xeon)."]}